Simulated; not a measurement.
{"formula": "RbSrTmBr6", "space_group": "P-31c", "property": "effective masses", "method": {"name": "r²SCAN+rVV10 without spin–orbit coupling or phonons, as the bare bands' conductivity masses, averaged over each edge's carriers at 300 K", "program": "Our DFT code and BoltzTraP2 26.3.1"}, "notes": ["A carrier's mass is the harmonic mean over directions.", "The distance to the next band is the least at one k-point, among the states within 0.1 eV of the edge.", "Real 4f levels, which are left out, can lie within the gap, and then take the place of a band edge.", "Coordinates of k are in the reciprocal axes of the conventional cell.", "The remaining notes are on the crystal's structure and ground state.", "Tm is calculated as trivalent, with its 4f electrons held in the core, so their moment and levels are left out. Its PAW file is pslibrary's, regenerated with an added f projector that was set by agreement with VASP.", "Tm's empty 4f level may really lie below the conduction band, and narrow the gap.", "The gap in r²SCAN+rVV10 is usually too narrow, unless a real 4f level lies inside it."], "caution": "Some of these results are doubtful; see the notes after them.", "structure": {"cell": {"a": 7.597, "c": 13.778}, "sites": [["Rb", "2b", 0, 0, 0], ["Sr", "2c", "1/3", "2/3", 0.25], ["Tm", "2d", "2/3", "1/3", 0.25], ["Br", "12i", 0.0277, 0.3862, 0.6326]], "relaxed_in": "r²SCAN+rVV10", "starting_structure": "a calculated one from the Alexandria database"}, "values": {"electron_mass_mₑ": 4.3, "electron_masses_by_direction_mₑ": {"in the ab plane": 3.1, "along c": 15}, "electron_density_of_states_mass_mₑ": 7.3, "effective_density_of_conduction_states_at_300_K_per_cm3": 5e+20, "conduction_bottom_at": "M", "distance_to_the_next_conduction_band_eV": 0.0, "hole_mass_mₑ": 5.4, "hole_masses_by_direction_mₑ": {"in the ab plane": 18, "along c": 2.2}, "hole_density_of_states_mass_mₑ": 11, "effective_density_of_valence_states_at_300_K_per_cm3": 9.7e+20, "valence_top_at": "near k = (0.2, 0.07, 0)", "distance_to_the_next_valence_band_eV": 0.0}, "ground_state": {"method": "r²SCAN+rVV10", "program": "our DFT code", "energy_above_hull_meV_per_atom": 32, "magnetic_order_without_4f_moments": "none"}, "notes_on_the_results": {"notes": ["HSE06 puts the conduction bottom at Γ, so the electrons' masses may differ from these.", "HSE06 puts the valence top at Γ, so the holes' masses may differ from these."], "on_the_method": {"known_error": "We have no test on bands as narrow as its electrons' and holes', whose masses depend strongly on the functional, and whose real carriers often hop as small polarons."}}, "run_times": {"this_property": ["Our DFT code, r²SCAN+rVV10 single point with band energies, 5 runs (18 atoms, 18 k-points): from 11 s (bands at 12 k-points) to 64 s (bands at 320 k-points) on 16 vCPUs (Intel Xeon), summing to 3.5 min.", "Our DFT code, r²SCAN+rVV10 single point with band energies, 2 runs (18 atoms, 18 k-points): 21 s (bands at 1 k-point) and 27 s (bands at 6 k-points) on 4 vCPUs (Intel Xeon).", "BoltzTraP2, band interpolation and Boltzmann transport (18 atoms, 19 bands, 330 irreducible k-points): 7 s on 4 vCPUs (AMD EPYC).", "Together these used 59 vCPU-minutes."]}}